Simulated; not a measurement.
{"material": "amorphous SiO₂/largely crystalline HfO₂ with an oxide layer of 75% Ca and 25% Ti", "family": "dipole layers between amorphous silica and largely crystalline hafnia", "design": {"dopant": "Ti", "codopant": "Ca", "share": 75}, "added_cations_1e14_per_cm2": {"Ca": 5.44, "Ti": 1.81}, "method": "Learned potentials made this structure. NEP89 quenched the two films, and PET-MAD relaxed them, and then, with every mass set to 25 u, melted the middle of the stack at 5000 K, held it at 3200 K for 4.5 ps, cooled it to 1400 K in 9 ps and then to 100 K, and relaxed it. r²SCAN at 500 eV (PAW, Γ point, dipole correction) then relaxed it for up to 12 steps, towards 0.12 eV/Å. Atoms tagged 0 stayed where the potentials put them, and those tagged 2 moved as one body. The undoped stacks' and crystalline oxides' values were calculated beforehand in the DFT code, with the same PAW files. A threshold shift is the vacuum step of a blank, which is the same stack with a layer of HfO₂, less this stack's.", "check_against_measurements": "This method missed its check: for six elements, differences between mean shifts were 0.32 V off, where 0.25 was allowed and predicting no change gives 0.44. That supports a large change's direction, and not its size. The other quantities are unchecked. No measured shift was compared for Ca. Measured with Ti alone, in other stacks: about +0.25 V for 1 nm of its oxide (Maeng et al., Applied Physics Letters 96, 082905, 2010).", "limits": "There is no silicon channel, gate metal or fixed charge, and the layer was put at the interface by hand. The potentials have no explicit long-range electrostatics. PET-MAD's energies favour large dipoles more than r²SCAN's do, so it probably exaggerates differences between layers. The slab's free faces can set its gap. The melt's height is fixed by an assumed volume for each oxide, which the added thickness mostly repeats.", "note": "This is one small glass. Its step scatters from glass to glass by 0.6 to 1.2 V, depending on the layer, so only the mean of many is a prediction. A state's shares are as the DFT code divides it among the atoms, and another division would give other shares.", "zero_of_the_shifts": "The blank only adds HfO₂ to HfO₂, which should shift nothing, yet its vacuum step lies 0.26 ± 0.05 V from that of the stack with no layer, for an unknown cause. So the zero of these shifts is unsure by about that much, and those from the blank were mostly more negative than the measured ones.", "threshold_shift_of_all_cells_V": {"mean": -0.563, "standard_error": 0.072, "cells": 128, "mean_from_the_stack_with_no_layer": -0.298}, "r2SCAN": {"vacuum_step_hafnia_less_silica_eV": -0.576, "slab_gap_eV": 3.217, "highest_filled_state_shares": {"O": 0.95, "Si": 0.02, "Hf": 0.02, "Ca": 0.01, "Ti": 0.0}, "lowest_empty_state_shares": {"O": 0.24, "Si": 0.0, "Hf": 0.05, "Ca": 0.02, "Ti": 0.69}, "threshold_shift_V": -0.917, "largest_force_left_eV_per_angstrom": 0.37, "dopants": {"Ca": {"effective_coordination_number": 4.48, "oxygen_bond_angstrom": 2.356, "share_of_its_oxygens_on_Si": 0.65, "share_of_its_oxygens_on_Hf": 0.26}, "Ti": {"effective_coordination_number": 4.56, "oxygen_bond_angstrom": 1.886, "share_of_its_oxygens_on_Si": 0.11, "share_of_its_oxygens_on_Hf": 0.56}}, "Si_O_Si_bridges": 44, "oxygens_on_one_Si": 9, "O_O_bonds": 0}, "HSE06_on_that_structure": {"vacuum_step_hafnia_less_silica_eV": -0.675, "slab_gap_eV": 4.469}, "structure_from_the_learned_potentials": {"cell_angstrom": [10.5, 10.5, 29.0], "elements": "O Si Si O O Si Si O O Si O O Si O O O O O Si O O O O O O O O O Si O O Si O O O Si Si O O O Si O O O Si O O Si O O Si Si Si O Si O O O O Si O O Si Si Si O Si Si O O O O Hf Hf O Hf Hf O O O Hf Hf O O O O O O O O O O Hf O O O Hf Hf Hf O O O O O O Hf O Hf O O O O O O O O O Hf Hf Hf O O O Hf O O O Hf O O Hf Hf Hf O O Hf O O Hf O O Hf O Hf O O Ca Ca Ti O O Ca O Ca Ca Ti O O O O Ca O", "tags": "100010111110100100110000101010101110111100001000010111000110101000100110121112112212122212122221121221112221121211222221211111121211212222111122111111111111111111", "positions_angstrom": [[10.224, 0.058, 10.127], [2.773, 7.508, 6.254], [5.548, 6.995, 7.058], [3.584, 1.217, 7.999], [2.222, 2.072, 10.283], [3.217, 6.475, 8.764], [10.014, 5.119, 10.834], [0.58, 3.968, 11.283], [3.636, 10.445, 10.547], [4.445, 10.052, 11.929], [7.522, 2.54, 9.536], [2.497, 7.604, 7.853], [1.976, 3.141, 11.533], [8.548, 8.969, 6.096], [0.393, 4.509, 6.832], [0.038, 9.07, 12.295], [6.854, 7.806, 7.57], [10.115, 5.268, 9.195], [3.516, 1.319, 9.647], [4.525, 8.417, 11.955], [9.142, 8.653, 8.666], [6.147, 5.694, 6.296], [2.276, 0.732, 5.866], [8.913, 0.657, 7.633], [0.323, 5.413, 14.103], [10.33, 0.14, 5.488], [0.204, 1.325, 12.465], [8.212, 4.478, 7.539], [10.053, 0.109, 11.771], [4.796, 1.503, 5.716], [8.551, 4.866, 11.385], [2.027, 4.667, 6.786], [3.257, 4.129, 11.276], [7.53, 8.252, 11.308], [4.904, 2.086, 9.997], [0.05, 9.358, 9.086], [5.988, 3.174, 9.563], [4.114, 0.196, 13.356], [6.008, 10.483, 11.733], [3.206, 6.702, 10.319], [6.69, 4.342, 6.997], [7.545, 0.778, 5.372], [4.416, 7.71, 6.101], [2.776, 3.269, 6.376], [7.374, 9.805, 11.139], [5.593, 3.934, 8.139], [2.401, 5.958, 5.818], [9.656, 5.201, 7.648], [9.346, 6.672, 7.037], [8.434, 0.156, 12.038], [8.824, 0.057, 6.101], [4.666, 4.272, 12.032], [0.845, 7.88, 11.499], [1.008, 8.364, 9.964], [1.202, 10.078, 6.194], [2.55, 5.073, 8.274], [4.798, 6.534, 8.418], [10.408, 6.58, 11.492], [5.827, 4.266, 10.789], [6.364, 1.635, 6.129], [2.067, 2.836, 13.109], [6.475, 1.238, 7.712], [0.899, 6.215, 15.376], [3.366, 1.736, 6.483], [7.773, 1.135, 8.695], [0.888, 9.844, 7.784], [3.624, 7.094, 11.82], [8.456, 7.984, 7.362], [6.737, 3.186, 5.884], [4.645, 5.924, 12.386], [7.46, 10.384, 9.636], [1.851, 8.677, 5.6], [4.498, 3.323, 19.449], [4.548, 2.25, 23.202], [10.093, 10.303, 16.277], [8.039, 3.243, 19.485], [1.174, 8.474, 19.522], [2.797, 1.102, 23.626], [2.792, 2.15, 19.778], [6.25, 7.388, 19.84], [2.795, 10.167, 22.099], [6.301, 10.166, 22.097], [8.025, 9.901, 17.866], [4.548, 3.503, 21.62], [1.064, 10.018, 18.233], [6.3, 8.793, 23.567], [9.798, 8.792, 23.578], [8.059, 8.755, 21.615], [6.272, 0.386, 16.05], [2.796, 6.354, 23.627], [8.104, 1.852, 17.905], [4.548, 0.778, 21.811], [9.796, 4.912, 22.103], [8.048, 6.031, 21.807], [6.299, 1.101, 23.625], [1.627, 7.786, 17.572], [8.032, 8.58, 19.43], [4.548, 7.5, 23.199], [2.837, 5.975, 18.008], [1.04, 8.754, 21.615], [8.05, 3.505, 21.618], [2.857, 9.906, 19.961], [4.687, 7.279, 17.722], [6.342, 9.932, 19.88], [1.047, 0.782, 21.81], [2.795, 4.914, 22.105], [4.547, 6.028, 21.812], [1.061, 3.382, 19.475], [6.248, 4.677, 19.981], [6.3, 3.542, 23.573], [2.841, 4.655, 19.9], [8.05, 0.781, 21.807], [2.615, 10.336, 16.121], [9.911, 7.442, 19.442], [1.047, 3.503, 21.623], [2.794, 8.794, 23.567], [6.298, 6.353, 23.626], [8.05, 2.248, 23.2], [6.298, 4.915, 22.102], [6.24, 5.966, 18.402], [4.549, 8.753, 21.615], [7.87, 7.144, 17.949], [4.55, 9.93, 18.031], [6.279, 0.744, 18.162], [0.997, 4.969, 18.197], [9.698, 9.943, 19.941], [9.691, 4.661, 19.953], [8.05, 7.5, 23.198], [0.932, 7.903, 15.03], [9.794, 3.54, 23.577], [9.827, 0.734, 18.324], [2.808, 0.765, 18.312], [1.044, 7.501, 23.2], [9.83, 2.186, 19.748], [9.795, 6.349, 23.627], [9.798, 10.162, 22.1], [9.798, 1.097, 23.628], [1.046, 6.029, 21.811], [4.558, 8.521, 19.495], [6.254, 2.179, 19.639], [1.085, 1.988, 17.886], [9.552, 5.867, 18.187], [2.798, 3.543, 23.578], [1.047, 2.248, 23.205], [7.972, 9.129, 14.662], [4.455, 1.941, 17.821], [3.381, 1.928, 14.519], [9.376, 7.598, 13.899], [8.197, 0.028, 15.685], [7.895, 4.632, 17.992], [5.079, 3.249, 13.184], [10.291, 3.121, 13.684], [2.167, 7.512, 12.39], [6.939, 6.268, 10.874], [4.697, 9.223, 15.946], [1.15, 9.236, 16.369], [4.551, 4.74, 17.945], [10.048, 6.248, 16.325], [2.864, 7.314, 19.679], [8.446, 1.515, 14.675], [6.622, 1.441, 13.454], [2.322, 5.766, 16.015]]}, "structure_after_r2SCAN": {"cell_angstrom": [10.5, 10.5, 29.0], "elements": "O Si Si O O Si Si O O Si O O Si O O O O O Si O O O O O O O O O Si O O Si O O O Si Si O O O Si O O O Si O O Si O O Si Si Si O Si O O O O Si O O Si Si Si O Si Si O O O O Hf Hf O Hf Hf O O O Hf Hf O O O O O O O O O O Hf O O O Hf Hf Hf O O O O O O Hf O Hf O O O O O O O O O Hf Hf Hf O O O Hf O O O Hf O O Hf Hf Hf O O Hf O O Hf O O Hf O Hf O O Ca Ca Ti O O Ca O Ca Ca Ti O O O O Ca O", "tags": "100010111110100100110000101010101110111100001000010111000110101000100110121112112212122212122221121221112221121211222221211111121211212222111122111111111111111111", "positions_angstrom": [[10.197, 0.17, 9.963], [2.773, 7.508, 6.254], [5.548, 6.995, 7.058], [3.584, 1.217, 7.999], [2.195, 2.034, 10.268], [3.217, 6.475, 8.764], [10.001, 5.235, 10.843], [0.524, 4.071, 11.308], [3.685, 10.443, 10.487], [4.481, 10.07, 11.869], [7.498, 2.539, 9.55], [2.497, 7.604, 7.853], [1.767, 3.007, 11.595], [8.548, 8.969, 6.096], [0.393, 4.509, 6.832], [0.1, 9.358, 12.189], [6.854, 7.806, 7.57], [10.115, 5.268, 9.195], [3.51, 1.343, 9.641], [4.614, 8.423, 11.844], [9.142, 8.653, 8.666], [6.147, 5.694, 6.296], [2.276, 0.732, 5.866], [8.913, 0.657, 7.633], [0.187, 5.541, 13.926], [10.33, 0.14, 5.488], [0.296, 1.692, 12.023], [8.212, 4.478, 7.539], [10.132, 0.347, 11.573], [4.796, 1.503, 5.716], [8.522, 5.015, 11.381], [2.027, 4.667, 6.786], [3.096, 4.061, 11.272], [7.684, 8.407, 11.584], [4.889, 2.129, 10.007], [0.05, 9.358, 9.086], [5.972, 3.223, 9.578], [4.071, 0.181, 13.286], [6.03, 10.567, 11.692], [3.144, 6.706, 10.314], [6.69, 4.342, 6.997], [7.545, 0.778, 5.372], [4.416, 7.71, 6.101], [2.776, 3.269, 6.376], [7.442, 9.926, 11.202], [5.593, 3.934, 8.139], [2.401, 5.958, 5.818], [9.656, 5.201, 7.648], [9.346, 6.672, 7.037], [8.537, 0.374, 11.987], [8.824, 0.057, 6.101], [4.498, 4.327, 11.95], [0.827, 8.03, 11.526], [1.053, 8.469, 9.979], [1.202, 10.078, 6.194], [2.55, 5.073, 8.274], [4.798, 6.534, 8.418], [10.413, 6.729, 11.42], [5.744, 4.354, 10.763], [6.364, 1.635, 6.129], [1.982, 2.932, 13.216], [6.475, 1.238, 7.712], [0.59, 6.657, 14.971], [3.366, 1.736, 6.483], [7.773, 1.135, 8.695], [0.888, 9.844, 7.784], [3.586, 7.174, 11.777], [8.456, 7.984, 7.362], [6.737, 3.186, 5.884], [4.535, 5.966, 12.364], [7.485, 10.378, 9.653], [1.851, 8.677, 5.6], [4.023, 3.986, 18.953], [4.089, 2.954, 22.697], [9.601, 10.322, 15.563], [7.57, 3.963, 18.995], [0.7, 9.179, 19.028], [2.338, 1.805, 23.121], [2.317, 2.83, 19.214], [5.82, 8.08, 19.351], [2.336, 10.871, 21.594], [5.841, 10.87, 21.592], [7.589, 10.595, 17.383], [4.088, 4.206, 21.115], [0.543, 10.672, 17.651], [5.84, 9.497, 23.062], [9.339, 9.496, 23.073], [7.599, 9.458, 21.11], [5.83, 1.176, 15.605], [2.336, 7.058, 23.122], [7.666, 2.54, 17.47], [4.088, 1.482, 21.306], [9.336, 5.616, 21.598], [7.588, 6.734, 21.302], [5.839, 1.805, 23.12], [1.174, 8.376, 17.144], [7.584, 9.251, 18.953], [4.088, 8.204, 22.694], [2.428, 6.63, 17.607], [0.58, 9.458, 21.11], [7.591, 4.208, 21.113], [2.377, 10.606, 19.423], [4.248, 7.949, 17.257], [5.906, 10.627, 19.384], [0.587, 1.485, 21.305], [2.335, 5.617, 21.6], [4.087, 6.732, 21.307], [0.599, 4.067, 18.982], [5.835, 5.364, 19.486], [5.84, 4.246, 23.068], [2.375, 5.338, 19.404], [7.59, 1.485, 21.302], [2.23, 10.91, 15.704], [9.449, 8.131, 18.934], [0.587, 4.207, 21.118], [2.334, 9.497, 23.062], [5.838, 7.056, 23.121], [7.59, 2.952, 22.696], [5.838, 5.618, 21.597], [5.814, 6.652, 17.917], [4.089, 9.457, 21.11], [7.424, 7.857, 17.427], [4.138, 10.598, 17.531], [5.792, 1.452, 17.689], [0.531, 5.632, 17.712], [9.257, 10.626, 19.454], [9.224, 5.344, 19.432], [7.59, 8.204, 22.693], [0.723, 8.313, 14.54], [9.334, 4.244, 23.072], [9.387, 1.476, 17.92], [2.331, 1.382, 17.773], [0.585, 8.205, 22.695], [9.377, 2.857, 19.324], [9.335, 7.052, 23.123], [9.338, 10.866, 21.596], [9.338, 1.801, 23.123], [0.586, 6.733, 21.307], [4.112, 9.206, 19.006], [5.765, 2.885, 19.133], [0.561, 2.646, 17.383], [9.119, 6.562, 17.661], [2.338, 4.247, 23.073], [0.587, 2.951, 22.7], [7.123, 9.719, 14.372], [3.965, 2.602, 17.263], [3.494, 2.214, 14.542], [8.97, 8.543, 13.893], [7.748, 0.5, 15.418], [7.461, 5.332, 17.477], [4.98, 3.395, 13.141], [10.227, 3.39, 13.662], [2.186, 7.704, 12.374], [6.883, 6.384, 11.24], [4.497, 9.733, 15.414], [0.815, 9.69, 15.848], [4.146, 5.409, 17.502], [9.629, 6.926, 15.776], [2.417, 8.029, 19.232], [8.302, 1.916, 14.453], [6.492, 1.756, 13.212], [2.021, 6.352, 15.671]]}, "run_times": ["melt and quench of 2 cells with the learned potential PET-MAD, 64 runs (162 atoms): 3,599 to 6,695 s each on 4 vCPUs (AMD EPYC, Intel Xeon).", "r²SCAN relaxation, 128 runs (162 atoms): 122 to 796 s each on 16 vCPUs (AMD EPYC, Intel Xeon).", "HSE06 single point, 4 runs (162 atoms): 448 to 781 s each on 16 vCPUs (AMD EPYC, Intel Xeon)."]}